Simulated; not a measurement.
{"formula": "Ce2SCl4", "space_group": "C2/c", "property": "band gap", "method": {"name": "HSE06, without phonons or spin–orbit coupling", "program": "dft", "known_error": "We have no test on such magnets, and in our tests on 44 magnetic insulators of 3d metals HSE06 missed the measured gap by 0.7 eV on average."}, "notes": ["Coordinates of k are in the reciprocal axes of the conventional cell.", "The remaining notes are on the crystal's structure and ground state.", "r²SCAN+U can choose the wrong magnetic order, or give one to a crystal that really has none."], "caution": "The crystal's structure or ground state is in some doubt; see the notes after the results.", "values": {"band_gap_eV": 4.12, "gap_type": "direct", "valence_top_at": "zone-boundary point k = (1, 0, 0)", "conduction_bottom_at": "zone-boundary point k = (1, 0, 0)", "least_direct_gap_eV": 4.12, "sizes_of_the_largest_moments_within_atomic_spheres_μB": {"Ce": 0.98}}, "structure": {"cell": {"a": 15.459, "b": 6.572, "c": 7.22, "beta": 97.95}, "sites": [["Ce", "8f", 0.1068, 0.2088, 0.077], ["S", "4e", 0, 0.9333, 0.25], ["Cl", "8f", 0.087, 0.3891, 0.4264], ["Cl", "8f", 0.2216, 0.0762, 0.8223]], "relaxed_in": "r²SCAN+U (U = 1 eV on Ce)", "starting_structure": "a calculated one, made by putting other elements into a structure from the Materials Project or the Crystallography Open Database and relaxing it with the learned potential PET-OMat"}, "ground_state": {"method": "r²SCAN+U", "program": "dft", "energy_above_hull_meV_per_atom": 5, "band_gap_eV": 1.85, "magnetic_order": "ferromagnetic", "kind_of_order_is_decided_in_this_method": false}, "notes_on_the_results": {"notes": ["Both edges belong to the majority spin.", "The conduction bands are as low at the zone-boundary point k = (0.5, 0.5, 0), to within 0.01 eV.", "The remaining notes are on the crystal's structure and ground state.", "The magnetic order is undecided, since the lowest states are too close to rank with confidence."]}, "run_times": {"this_property": ["HSE06 single point with band energies (14 atoms, 30 k-points, bands at 5 k-points, spin-polarised): 32 min on 16 vCPUs (Intel Xeon)."]}}